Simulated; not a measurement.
{"formula": "La2CoTiO6", "space_group": "P2_1/c", "property": "lattice thermal conductivity", "of": {"temperature_K": 600}, "method": {"name": "the phonons' Boltzmann equation with three-phonon, four-phonon and isotope scattering but none by spins, and wave-like tunnelling between branches, on forces from r²SCAN+U", "program": "The DFT code, phono3py 4.13 and FourPhonon 1.3, with our own scripts for the force constants", "known_error": "In our test of r²SCAN near 300 K on 7 crystals with such strongly damped phonons, it was typically a factor of 1.4 from the measured value, and mostly too low. None of those was a metal or a magnet, or held hydrogen."}, "notes": ["The crystal is taken as perfectly ordered, and any mixing of its elements on one kind of site, as in a solid solution, would usually lower the conductivity, and greatly if their masses differ widely.", "The conductivity is a mean over directions, for the perfect lattice as it is at 0 K, whether or not that survives to this temperature.", "The force constants were fitted to the forces in 36 randomly displaced supercells, with Born charges found by perturbation theory with PBEsol+U, on the crystal as relaxed in that, with a U of 3.32 eV on Co.", "The forces are those of the antiferromagnetic state that was calculated, at 0 K. Heat that the spins carry is left out, and so is their scattering of phonons. That scattering would lower the lattice's part, above all where the spins are disordered. In our test at 300 K, MnF₂, MnO and MnTe, and NiO and Fe₂O₃ with a U, came out at 0.7 to 1.4 times their measured conductivities, but Cr₂O₃ at 3.4 times.", "The strongest bonds set the cubic forces' share, which says little of a loosely held atom.", "The carriers' medians are weighted by the heat that each mode carries, and that of the free path needn't be the product of the other two. These medians follow whichever modes still carry the heat, so more scattering can raise them.", "Branches are counted from the lowest at each wavevector.", "The phonons' mesh has 315 wavevectors, and a listed mode's share of the heat is that of all its equivalent wavevectors together. The modes nearest Γ also stand for the longer waves that the mesh misses, so their shares, and those of the lowest frequencies, depend on the mesh.", "Tunnelling between branches is in the conductivity, and is left out of the shares of the heat and of the medians.", "The grains' walls are taken to scatter every phonon. The values by axis within one grain have the bulk crystal's tunnelling.", "The heat capacity and the diffusivity too are the vibrations' alone.", "Wavevectors q are in the reciprocal axes of the conventional cell.", "The remaining notes are on the crystal's structure and ground state.", "In our tests on oxides, the gap in r²SCAN with a U missed measured ones by 0.5 eV on average, and was about as often too wide as too narrow.", "r²SCAN+U can choose the wrong magnetic order, or give one to a crystal that really has none."], "caution": "Some of these results are doubtful; see the notes after them.", "values": {"conductivity_W_per_m_K": 2.2, "conductivity_by_axis_W_per_m_K": {"a": 2.4, "b": 1.9, "c": 2.4}, "principal_conductivities_W_per_m_K": [1.9, 2.3, 2.4], "isotopically_pure_conductivity_W_per_m_K": 2.2, "conductivity_in_100_nm_grains_W_per_m_K": 1.8, "conductivity_by_axis_within_one_100_nm_grain_W_per_m_K": {"a": 1.9, "b": 1.7, "c": 1.9}, "frequency_below_which_heat_is_carried_in_100_nm_grains_cm-1": {"50%": 58, "90%": 229}, "percent_of_heat_by_the_lowest_three_branches_in_100_nm_grains": 72, "lattice_thermal_diffusivity_mm2_per_s": 0.69, "isochoric_heat_capacity_MJ_per_m3_K": 3.16, "heat_carriers": {"median_free_path_nm": 19, "median_speed_km_per_s": 3.0, "median_lifetime_ps": 6.0, "percent_of_heat_capacity_that_carries_half_the_heat": 0.35}, "frequency_below_which_heat_is_carried_cm-1": {"50%": 53, "90%": 196}, "percent_of_heat_by_frequency_cm-1": {"0 to 50": 36, "50 to 100": 47, "100 to 150": 4, "150 to 200": 4, "200 to 250": 3, "250 to 300": 1, "300 to 350": 1, "over 350": 4}, "percent_of_heat_by_branch": {"1": 23, "2": 30, "3": 25, "4": 1, "5": 2, "6": 1, "7 to 60": 17}, "modes_that_carry_the_most_heat": [{"branch": 3, "at": "q = (1/9, 0, −1/5)", "equivalent_wavevectors": 2, "frequency_cm-1": 50, "speed_km_per_s": 6.3, "lifetime_ps": 15, "percent_of_heat": 6.6}, {"branch": 3, "at": "q = (1/9, 0, 0)", "equivalent_wavevectors": 2, "frequency_cm-1": 53, "speed_km_per_s": 6.1, "lifetime_ps": 12, "percent_of_heat": 5.2}, {"branch": 2, "at": "q = (0, 1/7, 0)", "equivalent_wavevectors": 2, "frequency_cm-1": 31, "speed_km_per_s": 3.6, "lifetime_ps": 20, "percent_of_heat": 3.6}, {"branch": 3, "at": "q = (0, 0, 1/5)", "equivalent_wavevectors": 2, "frequency_cm-1": 53, "speed_km_per_s": 6.0, "lifetime_ps": 7.2, "percent_of_heat": 3.1}, {"branch": 2, "at": "q = (0, 0, 1/5)", "equivalent_wavevectors": 2, "frequency_cm-1": 32, "speed_km_per_s": 3.5, "lifetime_ps": 20, "percent_of_heat": 3.1}, {"branch": 1, "at": "q = (0, 0, 1/5)", "equivalent_wavevectors": 2, "frequency_cm-1": 27, "speed_km_per_s": 3.2, "lifetime_ps": 20, "percent_of_heat": 2.5}, {"branch": 2, "at": "q = (1/9, 0, −1/5)", "equivalent_wavevectors": 2, "frequency_cm-1": 26, "speed_km_per_s": 3.4, "lifetime_ps": 18, "percent_of_heat": 2.4}, {"branch": 2, "at": "q = (1/9, 1/7, −1/5)", "equivalent_wavevectors": 4, "frequency_cm-1": 39, "speed_km_per_s": 3.4, "lifetime_ps": 9.4, "percent_of_heat": 2.3}], "heat_capacity_weighted_anharmonic_linewidth_percent_of_frequency": 6.8, "cubic_forces_at_classical_thermal_displacements_percent_of_harmonic": 20, "four_phonon_percent_of_heat_carrying_phonons_scattering": 9, "tunnelling_percent_of_conductivity": 30}, "structure": {"cell": {"a": 5.561, "b": 5.64, "c": 9.644, "beta": 125.1}, "sites": [["La", "4e", 0.2578, 0.0412, 0.7494], ["Co", "2a", 0, 0, 0], ["Ti", "2d", 0.5, 0, 0.5], ["O", "4e", 0.1771, 0.0213, 0.2587], ["O", "4e", 0.2614, 0.7025, 0.0418], ["O", "4e", 0.3445, 0.2192, 0.0452]], "relaxed_in": "r²SCAN+U (U = 2.3 eV on Co and 1.4 eV on Ti)", "starting_structure": "a calculated one from the Open Quantum Materials Database"}, "ground_state": {"method": "r²SCAN+U", "program": "dft", "energy_above_hull_meV_per_atom": 0, "magnetic_order": "antiferromagnetic"}, "notes_on_the_results": {"notes": ["The direction of the lowest principal value lies along b.", "The conductivity would be 8% higher without four-phonon scattering, and unchanged in the relaxation-time approximation.", "Our own correction for the longest sound waves, which phono3py's mesh samples poorly, gives 14% of the conductivity.", "Tunnelling isn't calculated again for the mean values without four-phonon scattering, with one isotope of each element and in grains, but is held at 0.66 W/(m K).", "By the fitted force constants, the lowest optical mode at Γ is 83 cm⁻¹, with 91% of its kinetic energy on La; and the lowest mode of the waves that double the cell, at q = (0, 0, 1/2), is 65 cm⁻¹, moving the atoms mostly along a, with 70% of its kinetic energy on La and 14% on O.", "At 600 K its phonons are strongly damped. Heat then also shifts their frequencies, which is left out, and can change the value by a third or more.", "A separate calculation of its harmonic spectrum, by frozen waves, found no imaginary mode at its own wavevectors.", "The remaining notes are on the crystal's structure and ground state.", "Learned potentials relaxed some other structures of this formula and put them higher, and DFT didn't calculate them, so one may still be lower."]}, "run_times": {"this_property": ["Drawing of randomly displaced supercells: 4 s on 4 vCPUs (AMD EPYC).", "r²SCAN+U single point, 40 runs (spin-polarised): from 85 s (120 atoms, 3 k-points) to 45 min (200 atoms, 6 k-points) on 16 vCPUs (AMD EPYC), summing to 3.7 h.", "PBEsol+U single point, 2 runs (40 atoms, 16 k-points, spin-polarised): 64 s to 1.8 min each on 4 vCPUs (AMD EPYC).", "PBEsol+U single point (40 atoms, 80 k-points, spin-polarised): 65 s on 16 vCPUs (AMD EPYC).", "PBEsol+U search for the lowest filling of the orbitals (40 atoms, 9 k-points, spin-polarised, light settings): 4.7 min on 4 vCPUs (AMD EPYC).", "PBEsol+U relaxation (40 atoms, 16 k-points, spin-polarised, 6 steps): 69 s on 16 vCPUs (Intel Xeon).", "PBEsol+U single point with band energies, 4 runs (40 atoms, 80 k-points, spin-polarised): from 53 s (bands at 20 k-points) to 93 s (bands at 62 k-points) on 16 vCPUs (AMD EPYC), summing to 4.9 min.", "PBEsol+U DFPT permittivity and Born charges with their ground state (40 atoms, 32 k-points, 128-point k-mesh for the field's response in a reduced basis, spin-polarised): 9.3 min on 32 vCPUs (AMD EPYC).", "phono3py and FourPhonon, phonon Boltzmann transport with three-phonon scattering and randomly sampled four-phonon processes, after a fit of force constants to given forces (20 atoms, 315 three-phonon q-points): 6.1 min on 16 vCPUs (AMD EPYC).", "Together these used 69 vCPU-hours."]}}